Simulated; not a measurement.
{"formula": "Gd2IrAl4Ge2", "space_group": "I4/mmm", "property": "Mössbauer parameters", "of": {"nucleus": "193Ir"}, "method": {"name": "r²SCAN", "program": "dft", "known_error": "These runs use the DFT code's usual PAW data, as the ground state did."}, "notes": ["The hyperfine field rests on the calculated magnetic order, leaves out its orbital and dipolar parts, which can be as large, and isn't given as a value. It has hardly been tested at this nucleus, and may be several times off.", "Spin–orbit coupling is left out, which can move the gradients at and beside Gd and Ir. In our tests it moved some heavy elements' by next to nothing, and Bi's in Bi₂Se₃ by over half.", "The gradients are those of the magnetic state, whose order, uneven filling of the orbitals or slight distortion can give a site a gradient or an asymmetry that the structure's symmetry forbids.", "The remaining notes are on the crystal's structure and ground state.", "r²SCAN can choose the wrong magnetic order in a metal."], "structure": {"cell": {"a": 4.219, "c": 19.659}, "sites": [["Gd", "4e", 0, 0, 0.1842], ["Ir", "2a", 0, 0, 0], ["Al", "8g", 0, 0.5, 0.0679], ["Ge", "4e", 0, 0, 0.3377]], "relaxed_in": "r²SCAN", "starting_structure": "a calculated one, made by putting other elements into a structure from the Materials Project or the Crystallography Open Database and relaxing it with the learned potential PET-OMat"}, "values": {"sites": {"Ir": {"isomer_shift_mm_per_s": 0.89, "quadrupole_splitting_mm_per_s": 1.8, "Vzz_1e21_V_per_m2": 11.7, "asymmetry": 0.02, "Vzz_axis": "along c", "contact_hyperfine_field_T": null}}}, "ground_state": {"method": "r²SCAN", "program": "dft", "energy_above_hull_meV_per_atom": 0, "magnetic_order": "antiferromagnetic"}, "notes_on_the_results": {"notes": ["The parameters are for atoms at rest. Velocities are for the γ ray of 73 keV. The splitting has the sign of eQVzz, for the ground level's tabulated quadrupole moment Q of +751 mb (Stone, IAEA, INDC(NDS)-0833, 2021).", "At Ir the calculation gives a contact hyperfine field of zero.", "By Löwdin's projections in the DFT code, Ir's d orbitals hold 8.23 electrons, and dxy + dx²−y² − (dxz + dyz)/2 − dz² is +0.01, with z along the axis of Vzz. These counts move charge from anions to cations, so they compare only between sites with like neighbours, and to about 0.03 electron. A positive imbalance makes Vzz more positive, but uneven p orbitals, which aren't counted, often outweigh it.", "The isomer shift is against Ir metal, from the density at the nucleus by a straight line that is fitted to the measured shifts of 7 sites. So few sites make the known error itself unsure, and five of them are complex ions, which we calculated in salts of our own choice."]}, "run_times": {"this_property": ["r²SCAN single point with electric field gradients (18 atoms, 576 k-points, spin-polarised): 3.2 min on 16 vCPUs (Intel Xeon).", "r²SCAN single point with electric field gradients on a coarser k-mesh as a check (18 atoms, 280 k-points, spin-polarised): 2.3 min on 16 vCPUs (Intel Xeon).", "r²SCAN single point (18 atoms, 280 k-points, spin-polarised): 59 s on 16 vCPUs (Intel Xeon).", "Together these used 1.7 vCPU-hours."]}}